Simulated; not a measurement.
{"title": "Diffusion of Ta through MoP, by Mo vacancies", "series": ["Guests in MoP, on the Mo site", "Ta in conducting borides, oxides and phosphides, on a metal's site"], "method": "Plane-wave PAW DFT in our DFT code, in a neutral periodic cell of the ideal crystal, of fixed size, at 0 K, with no zero-point energy or spin–orbit coupling. The learned potentials PET-MAD-S 1.6 and PET-OMat-S 1.0 proposed starting structures, and give none of the values. r²SCAN relaxed them with quicker settings: a 2×2×2 k-mesh, a smearing of 0.2 eV, coarser grids, larger cores for a host's late metals, and plane waves that fade out around 390 eV. r²SCAN's energies are single points at those structures, on a 5×5×5 mesh (interpolated from a coarser one) with that cutoff at 450 eV and a search for lower electronic and magnetic states, and are extrapolated from a smearing of 0.1 eV to none. PBEsol, RPBE and optB86b-vdW gave single points on the coarse mesh, with spin only where r²SCAN has moments and with those structures stretched to each one's own lattice, and take r²SCAN's correction for the mesh. Tantalum has 13 valence electrons.", "search": "As the barrier was high, each potential led a search of its own. In the one that is kept, the potential found 15 forms and tried 146 paths between them. Over both, r²SCAN made 31 relaxations, screened the saddles that could matter by single points, and made 21 climbing-image elastic bands, from bent starts. No saddle's vibrations were calculated. The search allows one vacancy, within 5.8 Å of the guest, and at most one host atom on a wrong site, so it leaves out clusters of vacancies. This is diffusion through the perfect lattice, while in a real film grain boundaries are often much faster.", "definitions": "The migration barrier is the highest saddle of the lowest path found on which the guest can travel without end, over the defect's lowest form. The pair has to travel as a whole, so the vacancy must also get round the guest, or leave it and come back. A binding energy is positive where the two attract. The activation energies are the highest saddle over the lone guest on its site, with and without the cost of making the vacancy, and hold at low temperature while few guests are paired. But where a vacancy costs less than the binding energy, most guests on these sites are paired in equilibrium, so the one with equilibrium vacancies counts from the pair, and equals the migration barrier. Clusters aren't allowed for. A guest that prefers another sort of site has to pay that difference too. A removed host atom goes to a reservoir at either of two limits. Each is where the host meets that pure element (body-centred cubic Mo; black P) or, if that comes first, where the other element's vacancies cost nothing. Each method has its own limits, which are named as in r²SCAN. These are outer bounds, which ignore antisites, the host's other compounds and any that the guest would form. A relaxation volume is by how much the defect would swell the crystal at a fixed shape (which the bulk modulus also assumes), and directions are on the conventional cell's three axes.", "known_errors": "Against measurements, the main method's activation energies with equilibrium vacancies, taken at a pure element's chemical potential or midway between the two and not at these records' narrower limits, were 51% off on average (2.25 eV, and at worst 101% too high, for Mo in MoSi₂) for 10 cases in TiC, ZrC, NbC, NiAl, MoSi₂, TiSi₂, CoSi₂ and TiN, and 9 were too high. That misses our mark for the values. The other functionals erred alike. The cell's size and the search's limits explain a part. The rest, which wasn't tested, is probably that real samples are off stoichiometry, and diffuse by clusters of defects or along boundaries. So diffusion in a real film may be many decades faster. The barrier wasn't checked apart from the other terms. In tests, a final mesh 1.6 times as dense moved 9 barriers by 0.01 eV on average (0.4% of their size, and 0.03 eV at most), and 21 vacancies' formation energies by 0.03 eV on average (1.4% of their size, and 0.13 eV at most). Cells of twice the size moved 14 barriers by 0.09 eV on average (3.0% of their size, and 0.39 eV at most), and 12 vacancies' formation energies by 0.07 eV on average (2.3% of their size, and 0.29 eV at most). VASP in our DFT code's place moved 7 barriers by 0.01 eV on average (0.3% of their size, and 0.02 eV at most), and 4 vacancies' formation energies by 0.01 eV on average (0.3% of their size, and 0.02 eV at most). The search can miss a lower path or form. Of 53 routes that a test searched again, twice as hard and with other potentials, 4 ended with a saddle or a resting form over 0.1 eV lower, and 2 with one that much higher, by up to 23% of the barrier. Binding energies are less sure in proportion. The denser mesh moved 7 of them by 0.03 eV on average (9% of their size, and 0.06 eV at most), and the larger cells moved 10 by 0.04 eV (10%, and 0.14 eV at most).", "host": {"name": "MoP", "structure": "WC type", "space_group": "P-6m2 (187)", "r²SCAN lattice constants, Å": [3.236, 3.236, 3.181], "r²SCAN bulk modulus, GPa": 233, "supercell": "128 sites, at least 12.73 Å from their images", "formation energy, eV per atom": {"r²SCAN": -0.71, "PBEsol": -0.76, "RPBE": -0.63, "optB86b-vdW": -0.69}, "r²SCAN mean Bader charges, e": {"Mo": 0.81, "P": -0.81}, "r²SCAN chemical potentials, in eV from the pure elements'": {"Mo-rich": {"Mo": 0.0, "P": -1.41}, "P-rich": {"Mo": -1.41, "P": 0.0}}}, "values": {"migration barrier, eV": {"r²SCAN": 4.17, "PBEsol": 4.25, "RPBE": 3.97, "optB86b-vdW": 4.09}, "vacancy's formation energy, eV": {"against pure Mo": {"r²SCAN": 2.31, "PBEsol": 2.41, "RPBE": 2.08, "optB86b-vdW": 2.24}, "Mo-rich": {"r²SCAN": 2.31, "PBEsol": 2.41, "RPBE": 2.08, "optB86b-vdW": 2.24}, "P-rich": {"r²SCAN": 0.9, "PBEsol": 0.88, "RPBE": 0.82, "optB86b-vdW": 0.87}}, "activation energy with equilibrium vacancies, eV": {"Mo-rich": {"r²SCAN": 6.38, "PBEsol": 6.6, "RPBE": 5.96, "optB86b-vdW": 6.25}, "P-rich": {"r²SCAN": 4.96, "PBEsol": 5.07, "RPBE": 4.71, "optB86b-vdW": 4.88}}, "binding energy of the lowest pair, eV": {"r²SCAN": 0.1, "PBEsol": 0.06, "RPBE": 0.08, "optB86b-vdW": 0.08}, "activation energy at a fixed concentration of vacancies, eV": {"r²SCAN": 4.07, "PBEsol": 4.19, "RPBE": 3.88, "optB86b-vdW": 4.02}, "r²SCAN binding energy of a pair 5.6 Å apart, eV": 0.02, "the path's highest hop that moves the guest": {"in which": "the guest moves 3.23 Å", "its top over the lowest pair, eV": {"r²SCAN": 4.05, "PBEsol": 4.23, "RPBE": 3.9, "optB86b-vdW": 4.08}}, "directions": "That barrier is for travel within the (0 0 1) plane or any equivalent. A vacancy that goes further than 5.8 Å from the guest wasn't tried, and might open more directions at that barrier.", "migration barrier in all three dimensions (an upper bound), eV": {"r²SCAN": 5.51, "PBEsol": 5.79, "RPBE": 5.22, "optB86b-vdW": 5.55}, "agreement": "r²SCAN, PBEsol, RPBE and optB86b-vdW put the migration barrier from 3.97 to 4.25 eV, a spread of 7% of r²SCAN's value."}, "rates": {"about": "Each is log₁₀ of a rate in s⁻¹, as ν exp(−E/kT) with that functional's energy. ν is 4.3 THz, the frequency in a sine-shaped well of the limiting hop's r²SCAN height, length and mass. That leaves out the entropy and the number of equivalent hops, which can add two or more decades, and an error of 0.1 eV is 0.75 decades at 400 °C.", "one pair's passages over the highest saddle": {"100 °C": {"r²SCAN": -43.7, "PBEsol": -44.8, "RPBE": -40.9, "optB86b-vdW": -42.6}, "400 °C": {"r²SCAN": -18.6, "PBEsol": -19.2, "RPBE": -17.1, "optB86b-vdW": -18.0}, "800 °C": {"r²SCAN": -6.9, "PBEsol": -7.3, "RPBE": -6.0, "optB86b-vdW": -6.6}}}, "the lowest form, in r²SCAN": {"form": "The guest is on a site of Mo, 0.03 Å from its centre. Empty site: Mo (3.2 Å from the guest).", "guest's nearest atoms' distances, Å": {"P": [2.43, 2.43, 2.43, 2.51, 2.51, 2.51]}, "guest's Bader charge, e": 1.42, "guest's Bader volume, Å³": 12.9, "guest's moment, μB": 0.0, "relaxation volume, Å³": 0.1, "atoms around the guest (x y z from it, Å)": "P 1.60 -0.92 1.59; P -1.60 -0.92 1.59; P 0.00 1.84 1.59; P 1.64 -0.95 -1.64; P -1.65 -0.95 -1.64; P 0.00 1.90 -1.64; Mo 0.00 0.00 -3.22; Mo 1.61 2.81 -0.02; Mo -1.63 -2.80 -0.02; Mo -3.24 -0.01 -0.02; Mo 1.63 -2.80 -0.02; Mo -1.61 2.82 -0.02; Mo 3.25 -0.01 -0.02"}, "the highest saddle, in r²SCAN": {"on a hop in which": "an atom of Mo moves 3.25 Å", "that atom's nearest atoms' distances, Å": {"P": [2.28, 2.29, 2.55, 2.57, 2.83, 2.85], "Mo": [2.65]}, "guest's nearest atoms' distances, Å": {"P": [2.47, 2.47, 2.48, 2.48, 2.49, 2.49], "Mo": [3.19, 3.19, 3.19]}, "guest's Bader charge, e": 1.39, "guest's Bader volume, Å³": 13.1, "guest's moment, μB": 0.03, "relaxation volume, Å³": 6.9, "atoms around the guest (x y z from it, Å)": "P 1.63 -0.91 -1.62; P 1.63 -0.91 1.61; P -1.66 -0.90 1.60; P -1.66 -0.90 -1.60; P 0.03 1.91 -1.59; P 0.03 1.91 1.59; Mo 1.60 -2.76 0.00; Mo -0.02 0.04 3.19; Mo -0.02 0.04 -3.19; Mo -1.65 -2.78 0.00; Mo 3.25 0.02 0.00; Mo 1.76 2.74 0.00; Mo -3.29 0.00 0.00"}, "path": {"about": "Energies here are r²SCAN's with the quicker settings, over form A, which is the lowest with the final ones. These hops can be repeated without end, and each round advances the guest by 2.8 Å along [1 -1 0] on average.", "forms": {"A": {"energy, eV": 0.0, "form": "The guest is on a site of Mo, 0.03 Å from its centre. Empty site: Mo (3.2 Å from the guest)."}, "B": {"energy, eV": 0.06, "form": "The guest is on a site of Mo, 0.02 Å from its centre. Empty site: Mo (5.6 Å from the guest)."}, "C": {"energy, eV": 0.09, "form": "The guest is on a site of Mo, 0.01 Å from its centre. Empty site: Mo (3.2 Å from the guest)."}, "D": {"energy, eV": 0.09, "form": "The guest is on a site of Mo, 0.0 Å from its centre. Empty site: Mo (5.6 Å from the guest)."}}, "hops": [{"from": "B", "to": "C", "in which": "an atom of Mo moves 3.25 Å", "top, eV": 4.03}, {"from": "C", "to": "D", "in which": "an atom of Mo moves 3.24 Å", "top, eV": 4.02}, {"from": "D", "to": "C", "in which": "an atom of Mo moves 3.24 Å", "top, eV": 4.02}, {"from": "C", "to": "C", "in which": "the guest moves 3.23 Å", "top, eV": 3.95}, {"from": "C", "to": "B", "in which": "an atom of Mo moves 3.25 Å", "top, eV": 4.03}]}, "run_times": ["r²SCAN relaxation of the perfect supercell, in our DFT code (128 atoms): 72 s on 16 vCPUs (AMD EPYC).", "r²SCAN single points at the full cutoff, on the fine mesh with a search for lower electronic states, and on the coarse mesh, in our DFT code (128 atoms): 1,116 s on 16 vCPUs (Intel Xeon).", "single points in PBEsol, RPBE, optB86b-vdW, in our DFT code, 2 runs (127 to 128 atoms): 131 to 164 s each on 8 vCPUs (AMD EPYC).", "relaxations of a reference crystal or molecule in each functional, in our DFT code, 8 runs (1 to 8 atoms): 5 to 62 s each on 8 vCPUs (AMD EPYC).", "a search for forms and paths with the learned potential PET-OMat-S 1.0, which only proposes structures (127 atoms): 646 s on 8 vCPUs (AMD EPYC).", "a stretch of the search for the lowest path, which is many r²SCAN relaxations and elastic bands, in our DFT code, 2 runs (127 atoms): 165 to 1,699 s each on one H100.", "a search for forms and paths with the learned potential PET-MAD-S 1.6, which only proposes structures (127 atoms): 2,384 s on 8 vCPUs (Intel Xeon).", "r²SCAN single points at the full cutoff, on the fine mesh with a search for lower electronic states, and on the coarse mesh, in our DFT code, 10 runs (127 to 128 atoms): 27 to 66 s each on one H100.", "single points in PBEsol, RPBE, optB86b-vdW, in our DFT code, 2 runs (127 to 128 atoms): 14 to 147 s each on one H100.", "a search for single sites' forms with the learned potential PET-OMat-S 1.0, which only proposes structures, 2 runs (127 to 128 atoms): 42 to 412 s each on 4 vCPUs (AMD EPYC).", "r²SCAN relaxations of one site, in our DFT code, 2 runs (127 to 128 atoms): 73 to 317 s each on 8 vCPUs (AMD EPYC, AMD EPYC 9755).", "r²SCAN single points at the full cutoff, on the fine mesh with a search for lower electronic states, and on the coarse mesh, in our DFT code (127 atoms): 407 s on 32 vCPUs (AMD EPYC)."]}